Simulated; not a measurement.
{"formula": "Sr2GaVO6", "space_group": "Fm-3m", "property": "relaxed structure and formation energy", "method": {"name": "r²SCAN", "program": "dft", "known_error": "On oxides and halides in our tests, it missed measured formation enthalpies by 0.07 eV per atom and volumes by 1% on average. Its competing phases and elements may have used any of our builds. Put on one zero, their energies agreed within 0.13 meV per atom in nine of ten, but about one magnetic run in fifty ended in another state."}, "notes": ["A learned potential took the relaxation's first steps, and DFT finished it. No distortion of lower symmetry was looked for, except any that an order of spins or orbitals brings, so the crystal may be unstable against one.", "The hull is built from a list of measured and predicted phases of these elements, in the same method. Most of those were relaxed by a learned potential and then loosely by DFT, which in a few left the potential's cell as it was.", "In our tests the cohesive energies of 22 transition metals missed by 0.4 eV per atom on average, and a compound carries its elements' errors in proportion.", "Our list of phases has no other structure of this formula, so none was compared.", "The gap in r²SCAN is typically 20 to 30% too narrow, by our tests."], "values": {"formation_energy_eV_per_atom": -2.799, "energy_above_hull_meV_per_atom": 94, "cohesive_energy_eV_per_atom": 5.61, "band_gap_eV": 1.72, "gap_is_direct": false, "least_direct_gap_eV": 1.81, "density_g_per_cm3": 5.72, "volume_Å3_per_atom": 11.38, "magnetic_order": "none", "dimensions_of_bonding": 3, "is_polar": false, "nearest_neighbours_Å": {"V–O": 1.88, "Ga–O": 1.97, "Sr–O": 2.72}, "neighbours": {"Sr": "12 O at 2.72 Å [SrO₁₂ cuboctahedron]", "Ga": "6 O at 1.97 Å [GaO₆ octahedron]", "V": "6 O at 1.88 Å [VO₆ octahedron]", "O": "1 V at 1.88 Å, 1 Ga at 1.97 Å (V–O–Ga 180°) and 4 Sr at 2.72 Å"}, "shortest_distances_of_other_pairs_Å": {"Sr–Ga": 3.33, "Sr–V": 3.33, "Sr–Sr": 3.85, "Ga–V": 3.85}, "lowest_mixture_of_other_formulas": [{"formula": "Sr3V2O8", "space_group": "R-3m", "share_of_atoms": 0.65, "formation_energy_eV_per_atom": -3.125, "structure_is_from": "the Materials Project"}, {"formula": "SrGa2O4", "space_group": "P2_1/c", "share_of_atoms": 0.35, "formation_energy_eV_per_atom": -2.46, "structure_is_from": "the Materials Project"}], "energy_above_that_mixture_meV_per_atom": 94}, "structure": {"cell": {"a": 7.692}, "sites": [["Sr", "8c", 0.25, 0.25, 0.25], ["Ga", "4a", 0, 0, 0], ["V", "4b", 0.5, 0.5, 0.5], ["O", "24e", 0.2562, 0, 0]], "relaxed_in": "r²SCAN", "before_relaxation": {"source": "a calculated one from the Open Quantum Materials Database", "space_group": "Fm-3m", "cell": {"a": 7.716}, "sites": [["Sr", "8c", 0.25, 0.25, 0.25], ["Ga", "4a", 0, 0, 0], ["V", "4b", 0.5, 0.5, 0.5], ["O", "24e", 0.2558, 0, 0]]}}, "notes_on_the_results": {"notes": ["Through its 12 O, Sr shares faces with 6 Sr, 4 Ga and 4 V, and corners with 12 Sr. Through its 6 O, Ga shares faces with 8 Sr, and corners with 6 V. Through its 6 O, V shares faces with 8 Sr, and corners with 6 Ga.", "The formation energy is relative to fcc Sr (ferromagnetic in r²SCAN, unlike the real metal; the moments lower that metal by about 8 meV per Sr atom), α-Ga, bcc V and O₂ molecules.", "No moments survive from a start with parallel spins.", "The band gap is indirect, from Γ to X. The least direct gap lies at X."]}, "run_times": {"relaxation_and_ground_state": ["The learned potential PET-OMat, first guess at the structure, which DFT may not use (10 atoms): 8 s on 4 vCPUs (AMD EPYC).", "r²SCAN single point, 2 runs (10 atoms): 6 s (7×7×7 k-mesh) and 7 s (5×5×5 k-mesh, spin-polarised) on 4 vCPUs (AMD EPYC).", "r²SCAN relaxation (10 atoms, 5×5×5 k-mesh, 5 steps): 8 s on 4 vCPUs (AMD EPYC).", "r²SCAN single point with band energies, 2 runs (10 atoms, 5×5×5 k-mesh): 7 s (bands at 30 k-points) and 7 s (bands at 5 k-points) on 4 vCPUs (AMD EPYC).", "Together these used 2.9 vCPU-minutes."]}}